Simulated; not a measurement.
{"formula": "Sr4PdGa3", "space_group": "Pmm2", "property": "plasma frequency and Fermi velocity", "method": {"name": "r²SCAN", "program": "The DFT code and BoltzTraP2 26.3.1", "known_error": "In our tests on 28 metals, its plasma frequencies missed the measured ones by 13% in the median and were mostly too high, most of all in the magnets Fe and FeSn, at 1.7 and 2.6 times the measured."}, "notes": ["BoltzTraP2 interpolated the bands from 392 irreducible k-points. The sums over the Fermi surface are at 300 K, without spin–orbit coupling. The plasma frequency is Drude's, unscreened. All electrons are taken to have one mean free path λ, which isn't calculated. Correlations that make electrons heavier are left out."], "structure": {"cell": {"a": 4.441, "b": 4.761, "c": 11.481}, "sites": [["Sr", "1a", 0, 0, 0], ["Sr", "1b", 0, 0.5, 0.4927], ["Sr", "1c", 0.5, 0, 0.7133], ["Sr", "1d", 0.5, 0.5, 0.2105], ["Pd", "1a", 0, 0, 0.2996], ["Ga", "1b", 0, 0.5, 0.7953], ["Ga", "1c", 0.5, 0, 0.4044], ["Ga", "1d", 0.5, 0.5, 0.9154]], "relaxed_in": "r²SCAN", "starting_structure": "a calculated one from the Alexandria database"}, "values": {"plasma_frequency_eV": 2.66, "rms_fermi_velocity_1e5_m_per_s": 3.68, "resistivity_times_mean_free_path_1e-16_ohm_m2": 27.1, "lowest_plasma_frequency_eV": 1.86, "highest_plasma_frequency_eV": 3.03, "resistivity_times_mean_free_path_along_best_axis_1e-16_ohm_m2": 20.6, "resistivity_times_mean_free_path_along_worst_axis_1e-16_ohm_m2": 54.3}, "ground_state": {"method": "r²SCAN", "program": "dft", "energy_above_hull_meV_per_atom": 21, "magnetic_order": "none"}, "notes_on_the_results": {"notes": ["The plasma frequency is 3.03 eV along b, 2.94 along a and 1.86 along c, with a root mean square of 2.66. On their own k-mesh, these sums have 0.61 states per eV and atom at the Fermi level.", "The resistivity times λ is 20.6 × 10⁻¹⁶ Ω m² along b, 22.8 along a and 54.3 along c, with a harmonic mean of 27.1."]}, "run_times": {"this_property": ["r²SCAN single point with band energies (8 atoms, 192 k-points, bands at 64 k-points): 30 s on 4 vCPUs (AMD EPYC).", "r²SCAN single point with band energies, 4 runs (8 atoms, 192 k-points): from 10 s (bands at 168 k-points) to 21 s (bands at 320 k-points) on 16 vCPUs (AMD EPYC), summing to 72 s.", "BoltzTraP2, band interpolation and Boltzmann transport, 3 runs (8 atoms, 8 bands): from 2 s (64 irreducible k-points) to 5 s (392 irreducible k-points) on 4 vCPUs (AMD EPYC), summing to 11 s.", "Together these used 22 vCPU-minutes."]}}